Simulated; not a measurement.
{"formula": "BaPtAg2", "space_group": "R3m", "property": "Bader charges", "method": {"name": "r²SCAN, with Bader's analysis of the density", "program": "our DFT code", "known_error": "In our tests on over 100 crystals, our DFT code's and VASP's mean charges of an element differed by 0.01 e in the median, and by about 0.3 e at most, in perchlorates, where our DFT code's match a calculation with all the electrons."}, "notes": ["Sites are numbered by element in the order of the structure's list, and are given only where an element's atoms differ by 0.05 e or more.", "A Bader charge is not an oxidation state: in a salt it's usually smaller, and in an alloy it also counts how the atoms share the space.", "Our own script averages the atoms' charges, and gives any maximum of the density on a bond between two like atoms of a non-metal or metalloid to those atoms.", "Electrons between the atoms, as in an electride, count as an atom's unless the density has a maximum there.", "The values leave out spin–orbit coupling."], "values": {"mean_charges_e": {"Ba": 1.32, "Pt": -0.94, "Ag": -0.19}, "charges_of_unlike_sites_e": {"Ag1": -0.15, "Ag2": -0.22}, "mean_basin_volumes_Å3": {"Ba": 28.9, "Pt": 27.9, "Ag": 23.4}}, "structure": {"cell": {"a": 4.711, "c": 16.173}, "sites": [["Ba", "3a", 0, 0, 0], ["Pt", "3a", 0, 0, 0.1942], ["Ag", "3a", 0, 0, 0.5109], ["Ag", "3a", 0, 0, 0.8069]], "relaxed_in": "r²SCAN", "starting_structure": "a calculated one from the Alexandria database"}, "ground_state": {"method": "r²SCAN", "program": "our DFT code", "energy_above_hull_meV_per_atom": 102, "magnetic_order": "none"}, "run_times": {"this_property": ["Our DFT code, r²SCAN single point with Bader charges (4 atoms, 1,960 k-points): 47 s on 4 vCPUs (Intel Xeon)."]}}